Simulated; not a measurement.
{"subject": "Diffusion of Si along the Σ7 (321)[-111] symmetric tilt boundary of Cu (fcc)", "series": ["Solutes and the host's own atoms diffusing along the Σ7 (321)[-111] symmetric tilt boundary of Cu (fcc), in which the moving element changes", "Diffusion of Si along grain boundaries of Cu (fcc), in which the boundary changes", "Diffusion of Si along the Σ7 (321)[-111] symmetric tilt boundary of metals, in which the host changes"], "method": "Plane-wave PAW r²SCAN, at a cutoff of 450 eV, with no spin–orbit coupling, zero-point energy, tunnelling or entropy. The periodic cell has 200 sites and one defect, 9.1 Å from its images. Its size is fixed, as are the atoms at its second boundary, 12.2 Å away. The perfect crystal's cell has 108 sites, and meshes that are about as dense. A learned potential proposed the defect's forms and the hops between them, some of several atoms at once, within about 4.5 Å of the boundary. An optimiser of ours then relaxed on r²SCAN's forces the forms that might be lowest, and the forms and saddles of the lowest routes, aiming at 0.03 eV/Å, on 4 k-points and with a Gaussian smearing of 0.25 eV. Those runs had no spin. It passed by those of the host's hops that the potential, corrected by the case's DFT results, put about 0.3 eV or more under their route's top. Hops in which atoms pass from site to site in a ring round the cell were left out. Each relaxed hop was traced from end to end, in steps that move no atom by more than about 1 Å, so a short one may have no points but its ends and its top. No frequencies were calculated. Each energy is a single point on 26 k-points, with a search for lower electronic states, extrapolated from a smearing of 0.15 eV. There the program solves a few k-points and interpolates to the rest, and the search's trials take a coarser mesh. The other methods are such single points on r²SCAN's deciding structures, on 26 k-points, scaled to their own volume of Cu: PBEsol (360 eV, lengths × 0.9964) and RPBE (360 eV, lengths × 1.0269). Lengths, charges and moments are r²SCAN's. A route is a chain of hops that carries Si on without end, at least partly along the named direction, and its migration barrier is its highest point over that defect's lowest form. A guest and its vacancy or extra atom travel together, within about half the cell's width, so routes on which they part are left out. Each activation energy counts from the lowest state in its own cell, so where the boundary binds the mover it can have a higher one than the crystal and still carry more. An activation energy adds the cost of forming that defect from the lowest state of Si in the same cell, with the host's atoms taken from or given to the perfect crystal.", "known_errors": "In random cases without a gap, a second search, twice as hard and on another potential, changed the easiest direction's value by 0.03 eV on average (2% of the mean value), and by over 0.1 eV in 4 of 32, and the other direction's by 0.02 eV on average (1% of the mean value), and by over 0.1 eV in 3 of 32. In tests, mostly of metals' grain boundaries, a new search in a cell of about twice the area changed the easiest direction's value by 0.15 eV on average (8% of the mean value), and by over 0.1 eV in 7 of 12, and the other direction's by 0.13 eV on average (6% of the mean value), and by over 0.1 eV in 3 of 11. One ordered boundary or interface at 0 K isn't a real one, which is more disordered and has many routes.", "lab_check": "This sort missed its lab check, of activation energies in metals. Differences between guests in one metal were off by 0.41 eV, or 148% of their measured size. Differences between metals' self-diffusion were off by 0.50 eV, or 54% of their measured size. Most guests' measurements are of the triple product, which includes segregation, and were compared with the route's top over the guest in the perfect crystal. The median of three of our higher-energy boundaries stood for a polycrystal. Each was taken in its easiest direction, though a real polycrystal needs the harder ones too.", "clean_boundary": {"method": "r²SCAN", "crystal": "fcc", "sigma": 7, "disorientation_deg": 38.21, "energy_J_m2": 0.951, "excess_volume_A": 0.25, "work_of_separation_J_m2": 2.79, "roomiest_hole_radius_A": 1.97, "roomiest_hole_radius_in_the_bulk_A": 1.79, "repeat_in_coincidence_cells": 1, "found_by": "A search of 1,609 trials on interatomic potentials, ranked by the learned PET-MAD, varied the grains' slide, the boundary's number of atoms and its repeat, at the crystal's composition. r²SCAN relaxed the lowest candidates, and this is the lowest of those that ended soundly, or the simplest that ties with it."}, "in_the_perfect_crystal": [{"defect": "Si on a site", "searched": {"PET-MAD": {"starts": 5, "forms": 1}, "r²SCAN": {"forms": 1}}, "forms": [{"form": "A", "Si": {"neighbours_A": {"Cu": [2.52, 2.52, 2.52, 2.52, 2.52, 2.52, 2.52, 2.52, 2.52, 2.52, 2.52, 2.52]}, "next_atom_beyond_those_A": 3.6, "Voronoi_volume_A3": 11.3, "from_the_nearest_Cu_site_A": 0.0, "Bader_charge_e": 0.1}, "over_the_lowest_form_eV": {"r²SCAN": 0.0}}], "lowest_form_over_the_lowest_state_of_Si_here_eV": {"r²SCAN": 0.0, "PBEsol": 0.0, "RPBE": 0.0}}, {"defect": "Si in place of Cu, with one Cu vacancy", "searched": {"PET-MAD": {"starts": 20, "forms": 6, "paths": 10}, "r²SCAN": {"forms": 3, "paths": 2}}, "forms": [{"form": "A", "Si": {"neighbours_A": {"Cu": [2.48, 2.48, 2.48, 2.48, 2.51, 2.52, 2.52, 2.52, 2.52, 2.52, 2.53]}, "next_atom_beyond_those_A": 3.58, "Voronoi_volume_A3": 11.9, "from_the_nearest_Cu_site_A": 0.01, "Bader_charge_e": 0.11}, "emptiest_Cu_site_before_it_was_emptied": {"neighbours_A": {"Cu": [2.53, 2.53, 2.53, 2.53, 2.53, 2.53, 2.53, 2.53, 2.53, 2.53, 2.53, 2.53]}, "next_atom_beyond_those_A": 3.58, "Voronoi_volume_A3": 11.4}, "nearest_atom_to_that_site_now_A": 2.47, "Si_to_that_A": 2.52, "over_the_lowest_form_eV": {"r²SCAN": 0.0}}, {"form": "B", "Si": {"neighbours_A": {"Cu": [2.5, 2.5, 2.5, 2.5, 2.51, 2.51, 2.52, 2.52, 2.53, 2.53, 2.53, 2.53]}, "next_atom_beyond_those_A": 3.6, "Voronoi_volume_A3": 11.3, "from_the_nearest_Cu_site_A": 0.03, "Bader_charge_e": 0.09}, "emptiest_Cu_site_before_it_was_emptied": {"neighbours_A": {"Cu": [2.53, 2.53, 2.53, 2.53, 2.53, 2.53, 2.53, 2.53, 2.53, 2.53, 2.53, 2.53]}, "next_atom_beyond_those_A": 3.58, "Voronoi_volume_A3": 11.4}, "nearest_atom_to_that_site_now_A": 2.49, "Si_to_that_A": 3.54, "over_the_lowest_form_eV": {"r²SCAN": 0.04}}], "lowest_form_over_the_lowest_state_of_Si_here_eV": {"r²SCAN": 1.04, "PBEsol": 1.14, "RPBE": 0.91}, "main_hops": [{"hop": 1, "between_forms": ["A", "A"], "atoms_that_move_A": [["Cu", 2.42]], "Cu_at_the_top": {"neighbours_A": {"Si": [2.29], "Cu": [2.33, 2.35, 2.36, 2.67, 2.67, 2.76, 2.76]}, "next_atom_beyond_those_A": 3.26, "Voronoi_volume_A3": 14.3, "Bader_charge_e": 0.02}, "top_over_its_two_ends_eV": {"r²SCAN": [0.69, 0.69]}, "top_over_the_lowest_form_eV": {"r²SCAN": 0.69}}, {"hop": 2, "between_forms": ["A", "A"], "atoms_that_move_A": [["Si", 2.52]], "Si_at_the_top": {"neighbours_A": {"Cu": [2.28, 2.29, 2.29, 2.29, 2.72, 2.72, 2.72, 2.73]}, "next_atom_beyond_those_A": 3.33, "Voronoi_volume_A3": 14.1, "Bader_charge_e": 0.31}, "top_over_its_two_ends_eV": {"r²SCAN": [0.77, 0.77]}, "top_over_the_lowest_form_eV": {"r²SCAN": 0.77}}], "lowest_route_in_any_direction": {"hops_in_a_repeat": 4, "repeat_A": 2.53, "highest_hop": 2, "migration_barrier_eV": {"r²SCAN": 0.77, "PBEsol": 0.73, "RPBE": 0.65}}}, {"defect": "Si as an interstitial, or on a site beside an interstitial Cu atom", "not_calculated": "The learned potential put this defect's forms, and any routes that it found, over 1 eV above another's."}], "at_the_boundary": [{"defect": "Si on a site", "searched": {"PET-MAD": {"starts": 35, "forms": 19}, "r²SCAN": {"forms": 1}}, "forms": [{"form": "A", "Si": {"height_A": 0.42, "neighbours_A": {"Cu": [2.29, 2.31, 2.32, 2.37, 2.39, 2.42, 2.44, 2.47, 2.63, 2.86]}, "next_atom_beyond_those_A": 3.29, "Voronoi_volume_A3": 11.0, "from_the_nearest_Cu_site_A": 0.02, "Bader_charge_e": 0.2}, "over_the_lowest_form_eV": {"r²SCAN": 0.0}}], "lowest_form_over_the_lowest_state_of_Si_here_eV": {"r²SCAN": 0.0, "PBEsol": 0.0, "RPBE": 0.0}}, {"defect": "Si in place of Cu, with one Cu vacancy", "searched": {"PET-MAD": {"starts": 292, "forms": 250, "paths": 378}, "r²SCAN": {"forms": 18, "paths": 12, "further_tops_looked_at": 6}}, "forms": [{"form": "A", "Si": {"height_A": 0.43, "neighbours_A": {"Cu": [2.27, 2.3, 2.31, 2.36, 2.4, 2.43, 2.43, 2.47, 2.59, 2.91]}, "next_atom_beyond_those_A": 3.27, "Voronoi_volume_A3": 11.0, "from_the_nearest_Cu_site_A": 0.06, "Bader_charge_e": 0.21}, "emptiest_Cu_site_before_it_was_emptied": {"height_A": 0.41, "neighbours_A": {"Cu": [2.31, 2.35, 2.36, 2.4, 2.44, 2.45, 2.46, 2.48, 2.61, 2.81]}, "next_atom_beyond_those_A": 3.28, "Voronoi_volume_A3": 11.3}, "nearest_atom_to_that_site_now_A": 1.97, "Si_to_that_A": 5.63, "over_the_lowest_form_eV": {"r²SCAN": 0.0}}, {"form": "B", "Si": {"height_A": 0.71, "neighbours_A": {"Cu": [2.29, 2.35, 2.37, 2.41, 2.41, 2.43, 2.44, 2.48, 2.65, 2.94]}, "next_atom_beyond_those_A": 3.35, "Voronoi_volume_A3": 11.4, "from_the_nearest_Cu_site_A": 0.11, "Bader_charge_e": 0.16}, "emptiest_Cu_site_before_it_was_emptied": {"height_A": 0.41, "neighbours_A": {"Cu": [2.31, 2.35, 2.36, 2.4, 2.44, 2.45, 2.46, 2.48, 2.61, 2.81]}, "next_atom_beyond_those_A": 3.28, "Voronoi_volume_A3": 11.3}, "nearest_atom_to_that_site_now_A": 1.98, "Si_to_that_A": 2.72, "over_the_lowest_form_eV": {"r²SCAN": 0.04}}, {"form": "C", "Si": {"height_A": 1.11, "neighbours_A": {"Cu": [2.31, 2.37, 2.41, 2.43, 2.44, 2.49, 2.51, 2.53, 2.58, 2.8, 2.91]}, "next_atom_beyond_those_A": 3.22, "Voronoi_volume_A3": 11.7, "from_the_nearest_Cu_site_A": 0.07, "Bader_charge_e": 0.19}, "emptiest_Cu_site_before_it_was_emptied": {"height_A": 0.41, "neighbours_A": {"Cu": [2.31, 2.35, 2.36, 2.4, 2.44, 2.45, 2.46, 2.48, 2.61, 2.81]}, "next_atom_beyond_those_A": 3.28, "Voronoi_volume_A3": 11.3}, "nearest_atom_to_that_site_now_A": 1.99, "Si_to_that_A": 3.55, "over_the_lowest_form_eV": {"r²SCAN": 0.27}}, {"form": "D", "Si": {"height_A": 1.11, "neighbours_A": {"Cu": [2.31, 2.39, 2.42, 2.43, 2.43, 2.47, 2.5, 2.54, 2.55]}, "next_atom_beyond_those_A": 2.83, "Voronoi_volume_A3": 11.8, "from_the_nearest_Cu_site_A": 0.08, "Bader_charge_e": 0.2}, "emptiest_Cu_site_before_it_was_emptied": {"height_A": 0.41, "neighbours_A": {"Cu": [2.31, 2.35, 2.36, 2.4, 2.44, 2.45, 2.46, 2.48, 2.61, 2.81]}, "next_atom_beyond_those_A": 3.28, "Voronoi_volume_A3": 11.3}, "nearest_atom_to_that_site_now_A": 1.98, "Si_to_that_A": 4.46, "over_the_lowest_form_eV": {"r²SCAN": 0.33}}, {"form": "E", "Si": {"height_A": 1.64, "neighbours_A": {"Cu": [2.3, 2.37, 2.37, 2.39, 2.43, 2.47, 2.5, 2.55, 2.6]}, "next_atom_beyond_those_A": 2.99, "Voronoi_volume_A3": 12.1, "from_the_nearest_Cu_site_A": 0.22, "Bader_charge_e": 0.19}, "emptiest_Cu_site_before_it_was_emptied": {"height_A": 1.05, "neighbours_A": {"Cu": [2.35, 2.44, 2.44, 2.45, 2.48, 2.53, 2.56, 2.58, 2.59, 2.79, 2.91]}, "next_atom_beyond_those_A": 3.14, "Voronoi_volume_A3": 12.2}, "nearest_atom_to_that_site_now_A": 2.0, "Si_to_that_A": 2.25, "over_the_lowest_form_eV": {"r²SCAN": 0.49}}, {"form": "F", "Si": {"height_A": 1.13, "neighbours_A": {"Cu": [2.32, 2.35, 2.4, 2.43, 2.48, 2.49, 2.54, 2.56]}, "next_atom_beyond_those_A": 2.83, "Voronoi_volume_A3": 12.6, "from_the_nearest_Cu_site_A": 0.11, "Bader_charge_e": 0.19}, "emptiest_Cu_site_before_it_was_emptied": {"height_A": 1.67, "neighbours_A": {"Cu": [2.31, 2.41, 2.44, 2.45, 2.47, 2.48, 2.49, 2.51, 2.51, 2.69, 2.79]}, "next_atom_beyond_those_A": 3.43, "Voronoi_volume_A3": 11.5}, "nearest_atom_to_that_site_now_A": 1.85, "Si_to_that_A": 2.35, "over_the_lowest_form_eV": {"r²SCAN": 0.56}}], "lowest_form_over_the_lowest_state_of_Si_here_eV": {"r²SCAN": 0.32, "PBEsol": 0.34, "RPBE": 0.26}, "main_hops": [{"hop": 1, "between_forms": ["E", "F"], "atoms_that_move_A": [["Si", 2.16]], "Si_at_the_top": {"height_A": 1.27, "neighbours_A": {"Cu": [2.28, 2.31, 2.36, 2.45, 2.47, 2.51, 2.63, 2.67]}, "next_atom_beyond_those_A": 3.22, "Voronoi_volume_A3": 13.3, "Bader_charge_e": 0.24}, "top_over_its_two_ends_eV": {"r²SCAN": [0.28, 0.21]}, "top_over_the_lowest_form_eV": {"r²SCAN": 0.78}}, {"hop": 2, "between_forms": ["one that isn't listed", "C"], "atoms_that_move_A": [["Cu", 2.37]], "Cu_at_the_top": {"height_A": 0.77, "neighbours_A": {"Cu": [2.29, 2.31, 2.36, 2.42, 2.42, 2.5, 2.64, 2.84]}, "next_atom_beyond_those_A": 2.98, "Voronoi_volume_A3": 13.1, "Bader_charge_e": -0.0}, "top_over_the_lowest_form_eV": {"r²SCAN": 0.9}}, {"hop": 3, "between_forms": ["one that isn't listed", "C"], "atoms_that_move_A": [["Cu", 2.35], ["Cu", 2.3]], "Cu_at_the_top": {"height_A": 0.36, "neighbours_A": {"Cu": [2.39, 2.44, 2.44, 2.6, 2.6, 2.6, 2.78, 2.92, 2.99], "Si": [2.54]}, "next_atom_beyond_those_A": 3.08, "Voronoi_volume_A3": 13.9, "Bader_charge_e": 0.03}, "top_over_the_lowest_form_eV": {"r²SCAN": 0.92}}, {"hop": 4, "between_forms": ["D", "one that isn't listed"], "atoms_that_move_A": [["Cu", 2.28], ["Cu", 2.22]], "Cu_at_the_top": {"height_A": 0.4, "neighbours_A": {"Cu": [2.38, 2.43, 2.45, 2.55, 2.56, 2.57, 2.68, 2.91, 2.94], "Si": [2.86]}, "next_atom_beyond_those_A": 3.09, "Voronoi_volume_A3": 13.9, "Bader_charge_e": 0.05}, "top_over_the_lowest_form_eV": {"r²SCAN": 0.95}}, {"hop": 5, "between_forms": ["D", "C"], "atoms_that_move_A": [["Cu", 2.37], ["Cu", 2.36]], "Cu_at_the_top": {"height_A": 0.43, "neighbours_A": {"Cu": [2.25, 2.29, 2.48, 2.54, 2.56, 2.57, 2.66, 2.76, 2.83]}, "next_atom_beyond_those_A": 3.02, "Voronoi_volume_A3": 13.4, "Bader_charge_e": 0.03}, "top_over_its_two_ends_eV": {"r²SCAN": [0.66, 0.72]}, "top_over_the_lowest_form_eV": {"r²SCAN": 0.99}}], "lowest_route_along_[-111]": {"hops_in_a_repeat": 16, "repeat_A": {"[-111]": 2.06, "[1-45]": 3.86}, "highest_hop": 5, "migration_barrier_eV": {"r²SCAN": 0.99, "PBEsol": 1.0, "RPBE": 0.91}}, "lowest_route_along_[1-45]": {"hops_in_a_repeat": 16, "repeat_A": {"[-111]": 2.06, "[1-45]": 3.86}, "highest_hop": 5, "migration_barrier_eV": {"r²SCAN": 0.99, "PBEsol": 1.0, "RPBE": 0.91}}}, {"defect": "Si as an interstitial, or on a site beside an interstitial Cu atom", "searched": {"PET-MAD": {"starts": 250, "forms": 57, "paths": 446}, "r²SCAN": {"forms": 7, "paths": 5, "further_tops_looked_at": 4}}, "forms": [{"form": "A", "Si": {"height_A": 0.44, "neighbours_A": {"Cu": [2.27, 2.3, 2.33, 2.38, 2.43, 2.43, 2.44, 2.45, 2.57]}, "next_atom_beyond_those_A": 3.01, "Voronoi_volume_A3": 11.1, "from_the_nearest_Cu_site_A": 0.07, "Bader_charge_e": 0.2}, "Cu_atom_farthest_off_a_site": {"height_A": 0.65, "neighbours_A": {"Cu": [2.2, 2.29, 2.3, 2.4, 2.44, 2.46, 2.47, 2.51, 2.59, 2.72]}, "next_atom_beyond_those_A": 3.13, "Voronoi_volume_A3": 10.8, "from_the_nearest_Cu_site_A": 1.5}, "Si_to_that_A": 5.02, "host_atoms_well_off_their_sites": 1, "over_the_lowest_form_eV": {"r²SCAN": 0.0}}, {"form": "B", "Si": {"height_A": 0.67, "neighbours_A": {"Cu": [2.17, 2.26, 2.27, 2.39, 2.39, 2.4, 2.47, 2.54, 2.54, 2.7]}, "next_atom_beyond_those_A": 3.16, "Voronoi_volume_A3": 10.4, "from_the_nearest_Cu_site_A": 1.54, "Bader_charge_e": 0.32}, "over_the_lowest_form_eV": {"r²SCAN": 0.09}}, {"form": "C", "Si": {"height_A": 0.72, "neighbours_A": {"Cu": [2.39, 2.39, 2.44, 2.48, 2.48, 2.48, 2.48, 2.49, 2.55, 2.59, 2.76]}, "next_atom_beyond_those_A": 3.38, "Voronoi_volume_A3": 11.5, "from_the_nearest_Cu_site_A": 0.1, "Bader_charge_e": 0.14}, "Cu_atom_farthest_off_a_site": {"height_A": 0.64, "neighbours_A": {"Cu": [2.2, 2.29, 2.31, 2.39, 2.44, 2.45, 2.54, 2.54, 2.69], "Si": [2.44]}, "next_atom_beyond_those_A": 3.15, "Voronoi_volume_A3": 10.8, "from_the_nearest_Cu_site_A": 1.49}, "Si_to_that_A": 2.44, "host_atoms_well_off_their_sites": 2, "over_the_lowest_form_eV": {"r²SCAN": 0.24}}, {"form": "D", "Si": {"height_A": 0.73, "neighbours_A": {"Cu": [2.37, 2.39, 2.45, 2.46, 2.48, 2.49, 2.52, 2.53, 2.55, 2.69, 2.74]}, "next_atom_beyond_those_A": 3.37, "Voronoi_volume_A3": 11.7, "from_the_nearest_Cu_site_A": 0.13, "Bader_charge_e": 0.13}, "Cu_atom_farthest_off_a_site": {"height_A": 0.66, "neighbours_A": {"Cu": [2.2, 2.3, 2.31, 2.38, 2.46, 2.47, 2.5, 2.58, 2.68], "Si": [2.49]}, "next_atom_beyond_those_A": 3.05, "Voronoi_volume_A3": 10.8, "from_the_nearest_Cu_site_A": 1.5}, "Si_to_that_A": 2.49, "host_atoms_well_off_their_sites": 2, "over_the_lowest_form_eV": {"r²SCAN": 0.3}}, {"form": "E", "Si": {"height_A": 0.76, "neighbours_A": {"Cu": [2.27, 2.34, 2.37, 2.37, 2.42, 2.47, 2.5, 2.56, 2.65, 2.68]}, "next_atom_beyond_those_A": 3.03, "Voronoi_volume_A3": 11.4, "from_the_nearest_Cu_site_A": 0.22, "Bader_charge_e": 0.22}, "Cu_atom_farthest_off_a_site": {"height_A": 0.4, "neighbours_A": {"Cu": [2.27, 2.27, 2.27, 2.31, 2.36, 2.39, 2.45, 2.5, 2.69], "Si": [2.27]}, "next_atom_beyond_those_A": 3.21, "Voronoi_volume_A3": 10.0, "from_the_nearest_Cu_site_A": 1.88}, "Si_to_that_A": 2.27, "host_atoms_well_off_their_sites": 1, "over_the_lowest_form_eV": {"r²SCAN": 0.59}}], "lowest_form_over_the_lowest_state_of_Si_here_eV": {"r²SCAN": 0.48, "PBEsol": 0.51, "RPBE": 0.43}, "main_hops": [{"hop": 1, "between_forms": ["one that isn't listed", "B"], "atoms_that_move_A": [["Si", 2.4], ["Cu", 2.22], ["Cu", 1.88]], "Si_at_the_top": {"height_A": 0.71, "neighbours_A": {"Cu": [2.24, 2.25, 2.28, 2.3, 2.3, 2.4, 2.57, 2.67]}, "next_atom_beyond_those_A": 2.85, "Voronoi_volume_A3": 11.2, "Bader_charge_e": 0.34}, "top_over_the_lowest_form_eV": {"r²SCAN": 0.91}}, {"hop": 2, "between_forms": ["E", "D"], "atoms_that_move_A": [["Cu", 2.15], ["Cu", 1.83]], "Cu_at_the_top": {"height_A": 0.91, "neighbours_A": {"Cu": [2.26, 2.27, 2.34, 2.35, 2.51, 2.52], "Si": [2.45]}, "next_atom_beyond_those_A": 2.87, "Voronoi_volume_A3": 12.4, "Bader_charge_e": 0.01}, "top_over_its_two_ends_eV": {"r²SCAN": [0.34, 0.64]}, "top_over_the_lowest_form_eV": {"r²SCAN": 0.93}}, {"hop": 3, "between_forms": ["E", "C"], "atoms_that_move_A": [["Cu", 2.24], ["Cu", 2.09], ["Cu", 1.57]], "Cu_at_the_top": {"height_A": 1.46, "neighbours_A": {"Cu": [2.27, 2.28, 2.39, 2.41, 2.44, 2.49, 2.6], "Si": [2.57]}, "next_atom_beyond_those_A": 2.95, "Voronoi_volume_A3": 12.1, "Bader_charge_e": -0.0}, "top_over_its_two_ends_eV": {"r²SCAN": [0.38, 0.73]}, "top_over_the_lowest_form_eV": {"r²SCAN": 0.98}}, {"hop": 4, "between_forms": ["B", "D"], "atoms_that_move_A": [["Cu", 2.42], ["Si", 2.41]], "Si_at_the_top": {"height_A": 0.57, "neighbours_A": {"Cu": [2.23, 2.25, 2.3, 2.32, 2.36, 2.53, 2.6, 2.61]}, "next_atom_beyond_those_A": 2.82, "Voronoi_volume_A3": 11.6, "Bader_charge_e": 0.33}, "top_over_its_two_ends_eV": {"r²SCAN": [0.92, 0.71]}, "top_over_the_lowest_form_eV": {"r²SCAN": 1.01}}], "lowest_route_along_[-111]": {"hops_in_a_repeat": 5, "repeat_A": {"[-111]": 2.06, "[1-45]": 3.86}, "highest_hop": 4, "migration_barrier_eV": {"r²SCAN": 1.01, "PBEsol": 1.01, "RPBE": 0.87}}, "lowest_route_along_[1-45]": {"hops_in_a_repeat": 5, "repeat_A": {"[-111]": 2.06, "[1-45]": 3.86}, "highest_hop": 4, "migration_barrier_eV": {"r²SCAN": 1.01, "PBEsol": 1.01, "RPBE": 0.87}}}], "result": {"in the perfect crystal": {"carried_in_r²SCAN_by": "Si in place of Cu, with one Cu vacancy", "activation_energy_eV": {"r²SCAN": 1.82, "PBEsol": 1.87, "RPBE": 1.56}}, "along [-111]": {"carried_in_r²SCAN_by": "Si in place of Cu, with one Cu vacancy", "activation_energy_eV": {"r²SCAN": 1.31, "PBEsol": 1.34, "RPBE": 1.17}}, "along [1-45]": {"carried_in_r²SCAN_by": "Si in place of Cu, with one Cu vacancy", "activation_energy_eV": {"r²SCAN": 1.31, "PBEsol": 1.34, "RPBE": 1.17}}, "segregation_energy_eV_negative_if_bound": {"r²SCAN": -0.39, "PBEsol": -0.39, "RPBE": -0.38}, "easiest_top_over_the_lowest_state_in_the_perfect_crystal_eV": {"r²SCAN": 0.92, "PBEsol": 0.95, "RPBE": 0.79}, "easiest_direction_less_the_perfect_crystal_eV": {"r²SCAN": -0.51, "PBEsol": -0.53, "RPBE": -0.39}, "agreement": "The methods agree on the sign. In r²SCAN, PBEsol and RPBE the activation energy is lower along the boundary. They span 0.14 eV, or 26% of the largest.", "with_the_segregation_energy_counted": {"about": "That difference plus the segregation energy is the change in the activation energy of the flux of Si, while it's dilute and in equilibrium with the perfect crystal. A strongly bound one soon fills its sites, and then gains less.", "easiest_direction_less_the_perfect_crystal_eV": {"r²SCAN": -0.9, "PBEsol": -0.92, "RPBE": -0.77}, "agreement": "The methods agree on the sign. In r²SCAN, PBEsol and RPBE that flux has a lower activation energy along the boundary. They span 0.15 eV, or 16% of the largest."}, "log10_rates": {"about": "The common logarithm of (kT/h) exp(−E/kT), per second, with that activation energy as E. The prefactor is assumed, and entropies and correlation are left out, so it may be off by a few powers of ten.", "at_100_C": {"easiest direction": {"r²SCAN": -4.8, "PBEsol": -5.2, "RPBE": -2.9, "spread": 2.3}, "perfect crystal": {"r²SCAN": -11.7, "PBEsol": -12.4, "RPBE": -8.2, "spread": 4.2}}, "at_400_C": {"easiest direction": {"r²SCAN": 3.3, "PBEsol": 3.1, "RPBE": 4.4, "spread": 1.3}, "perfect crystal": {"r²SCAN": -0.5, "PBEsol": -0.9, "RPBE": 1.5, "spread": 2.4}}}}, "structures": {"of": "Si in place of Cu, with one Cu vacancy, at the boundary, relaxed in r²SCAN", "cell_A": [[8.2576, -3.8621, 0.0], [8.2576, 7.7243, 0.0], [0.0, 0.0, 24.3917]], "boundary_at_z_A": 12.2, "symbols": "Cu Cu Cu Cu Cu Cu Cu Cu Cu Cu Cu Cu Cu Cu Cu Cu Cu Cu Cu Cu Cu Cu Cu Cu Cu Cu Cu Cu Cu Cu Cu Cu Cu Cu Cu Cu Cu Cu Cu Cu Cu Cu Cu Cu Cu Cu Cu Cu Cu Cu Cu Cu Cu Cu Cu Cu Cu Cu Cu Cu Cu Cu Cu Cu Cu Cu Cu Cu Cu Cu Cu Cu Cu Cu Cu Cu Cu Cu Cu Cu Cu Cu Cu Cu Cu Cu Cu Cu Cu Cu Cu Cu Cu Cu Cu Cu Cu Cu Cu Cu Cu Cu Cu Cu Cu Cu Cu Cu Cu Cu Cu Cu Cu Cu Cu Cu Cu Cu Cu Cu Cu Cu Cu Cu Cu Cu Cu Cu Cu Cu Cu Cu Cu Cu Cu Cu Cu Cu Cu Cu Cu Cu Cu Cu Cu Cu Cu Cu Cu Cu Cu Cu Cu Cu Cu Cu Cu Cu Cu Cu Cu Cu Cu Cu Cu Cu Cu Cu Cu Cu Cu Cu Cu Cu Cu Cu Cu Cu Cu Cu Cu Cu Cu Cu Cu Cu Cu Cu Cu Cu Cu Cu Cu Cu Cu Cu Cu Cu Si", "lowest_form_A": [[3.16, 2.96, 0.66], [1.23, 4.42, 1.05], [1.23, 1.7, 1.67], [-0.83, 3.09, 1.84], [2.9, 2.94, 22.71], [2.79, 5.34, 23.58], [-1.18, 4.05, 23.87], [0.8, 2.63, 23.99], [9.36, 2.96, 0.66], [7.43, 4.42, 1.05], [7.43, 1.7, 1.67], [5.36, 3.09, 1.84], [9.1, 2.94, 22.71], [8.98, 5.34, 23.58], [5.01, 4.05, 23.87], [6.99, 2.63, 23.99], [7.29, 6.82, 0.66], [5.36, 8.28, 1.05], [5.36, 5.57, 1.67], [3.3, 6.95, 1.84], [7.03, 6.8, 22.71], [6.92, 9.2, 23.58], [2.94, 7.92, 23.87], [4.93, 6.49, 23.99], [13.49, 6.82, 0.66], [11.56, 8.28, 1.05], [11.56, 5.57, 1.67], [9.49, 6.95, 1.84], [13.23, 6.8, 22.71], [13.11, 9.2, 23.58], [9.14, 7.92, 23.87], [11.12, 6.49, 23.99], [3.3, 4.55, 2.51], [1.25, 5.94, 3.02], [1.21, 3.45, 3.42], [-0.84, 4.78, 3.96], [-0.84, 2.33, 4.39], [3.27, 3.72, 4.9], [1.21, 5.09, 5.39], [1.2, 2.61, 5.82], [-0.87, 3.97, 6.34], [3.26, 5.38, 6.83], [1.2, 6.76, 7.3], [1.18, 4.24, 7.78], [1.18, 1.77, 8.21], [-0.89, 3.12, 8.74], [3.22, 4.56, 9.25], [1.19, 5.95, 9.62], [1.13, 3.34, 10.22], [-0.9, 4.78, 10.53], [3.19, 3.7, 11.7], [-1.11, 4.77, 12.86], [0.87, 3.3, 13.17], [0.84, 6.01, 13.83], [2.9, 4.6, 14.08], [-1.21, 3.15, 14.65], [0.84, 1.79, 15.2], [0.84, 4.27, 15.6], [2.91, 2.94, 16.15], [2.9, 5.4, 16.56], [-1.23, 3.99, 17.06], [0.84, 2.64, 17.56], [0.84, 5.12, 18.0], [2.9, 3.76, 18.51], [-1.22, 2.36, 18.99], [0.84, 0.96, 19.46], [0.84, 3.47, 19.95], [0.84, 5.96, 20.37], [2.9, 4.59, 20.9], [-1.21, 3.16, 21.44], [0.82, 1.77, 21.79], [0.84, 4.36, 22.32], [9.49, 4.54, 2.51], [7.44, 5.94, 3.01], [7.41, 3.45, 3.43], [5.35, 4.78, 3.96], [5.36, 2.33, 4.39], [9.47, 3.72, 4.91], [7.41, 5.09, 5.38], [7.4, 2.61, 5.83], [5.34, 3.98, 6.34], [9.47, 5.37, 6.83], [7.4, 6.77, 7.27], [7.4, 4.26, 7.78], [7.37, 1.76, 8.2], [5.31, 3.14, 8.73], [9.44, 4.58, 9.3], [7.39, 5.99, 9.61], [7.36, 3.39, 10.13], [5.29, 4.82, 10.52], [5.41, 2.42, 11.41], [9.38, 3.65, 11.7], [7.42, 5.12, 11.78], [5.07, 4.83, 12.86], [7.01, 3.33, 13.24], [7.02, 6.06, 13.85], [9.07, 4.63, 14.05], [4.97, 3.19, 14.68], [7.01, 1.78, 15.2], [7.04, 4.29, 15.6], [9.11, 2.94, 16.11], [9.11, 5.39, 16.57], [4.98, 4.02, 17.06], [7.03, 2.63, 17.55], [7.04, 5.12, 18.0], [9.1, 3.75, 18.49], [4.97, 2.36, 18.98], [7.03, 0.96, 19.44], [7.03, 3.47, 19.94], [7.04, 5.96, 20.38], [9.1, 4.58, 20.9], [4.99, 3.16, 21.44], [7.02, 1.77, 21.79], [7.03, 4.36, 22.32], [7.42, 8.41, 2.5], [5.38, 9.8, 3.02], [5.34, 7.31, 3.43], [3.29, 8.64, 3.96], [3.29, 6.2, 4.4], [7.4, 7.58, 4.89], [5.34, 8.95, 5.4], [5.34, 6.48, 5.84], [3.28, 7.84, 6.36], [7.39, 9.23, 6.81], [5.33, 10.61, 7.33], [5.34, 8.13, 7.83], [5.32, 5.66, 8.22], [3.28, 7.01, 8.77], [7.36, 8.44, 9.27], [5.36, 9.79, 9.8], [5.32, 7.3, 10.29], [3.29, 8.67, 10.58], [3.33, 6.26, 11.42], [7.33, 7.57, 11.7], [7.34, 10.06, 11.55], [2.98, 8.63, 12.87], [5.08, 7.34, 12.94], [5.09, 9.8, 13.54], [7.1, 8.49, 14.06], [2.94, 7.03, 14.65], [4.95, 5.68, 15.16], [5.02, 8.15, 15.48], [7.05, 6.81, 16.14], [7.04, 9.26, 16.57], [2.93, 7.87, 17.04], [4.98, 6.51, 17.53], [4.98, 8.98, 17.95], [7.04, 7.62, 18.51], [2.91, 6.22, 18.97], [4.97, 4.83, 19.44], [4.97, 7.34, 19.93], [4.97, 9.82, 20.36], [7.03, 8.45, 20.91], [2.92, 7.02, 21.43], [4.95, 5.63, 21.78], [4.97, 8.22, 22.32], [13.62, 8.4, 2.51], [11.57, 9.81, 3.01], [11.53, 7.31, 3.43], [9.48, 8.64, 3.95], [9.49, 6.19, 4.4], [13.59, 7.57, 4.92], [11.53, 8.95, 5.37], [11.53, 6.47, 5.84], [9.46, 7.84, 6.32], [13.58, 9.23, 6.82], [11.51, 10.63, 7.26], [11.52, 8.12, 7.76], [11.53, 5.63, 8.24], [9.46, 7.0, 8.72], [13.54, 8.42, 9.27], [11.5, 9.83, 9.59], [11.5, 7.23, 10.15], [9.4, 8.63, 10.53], [9.57, 6.24, 11.44], [13.5, 7.57, 11.67], [11.51, 8.99, 11.77], [9.24, 8.6, 12.87], [11.22, 7.16, 13.22], [11.18, 9.86, 13.88], [13.24, 8.46, 14.04], [9.13, 7.02, 14.7], [11.19, 5.64, 15.16], [11.18, 8.13, 15.62], [13.24, 6.78, 16.02], [13.21, 9.25, 16.55], [9.11, 7.87, 17.08], [11.18, 6.49, 17.53], [11.16, 8.98, 18.01], [13.22, 7.6, 18.46], [9.11, 6.22, 18.98], [11.17, 4.83, 19.43], [11.16, 7.33, 19.93], [11.17, 9.82, 20.38], [13.22, 8.44, 20.89], [9.12, 7.02, 21.44], [11.15, 5.63, 21.78], [11.16, 8.22, 22.32], [1.22, 5.11, 11.77]], "top_of_the_easiest_route_A": [[3.16, 2.96, 0.66], [1.23, 4.42, 1.05], [1.23, 1.7, 1.67], [-0.83, 3.09, 1.84], [2.9, 2.94, 22.71], [2.79, 5.34, 23.58], [-1.18, 4.05, 23.87], [0.8, 2.63, 23.99], [9.36, 2.96, 0.66], [7.43, 4.42, 1.05], [7.43, 1.7, 1.67], [5.36, 3.09, 1.84], [9.1, 2.94, 22.71], [8.98, 5.34, 23.58], [5.01, 4.05, 23.87], [6.99, 2.63, 23.99], [7.29, 6.82, 0.66], [5.36, 8.28, 1.05], [5.36, 5.57, 1.67], [3.3, 6.95, 1.84], [7.03, 6.8, 22.71], [6.92, 9.2, 23.58], [2.94, 7.92, 23.87], [4.93, 6.49, 23.99], [13.49, 6.82, 0.66], [11.56, 8.28, 1.05], [11.56, 5.57, 1.67], [9.49, 6.95, 1.84], [13.23, 6.8, 22.71], [13.11, 9.2, 23.58], [9.14, 7.92, 23.87], [11.12, 6.49, 23.99], [3.31, 4.54, 2.51], [1.27, 5.94, 3.01], [1.24, 3.45, 3.42], [-0.81, 4.78, 3.95], [-0.8, 2.33, 4.38], [3.32, 3.71, 4.91], [1.26, 5.1, 5.37], [1.26, 2.61, 5.83], [-0.8, 3.98, 6.31], [3.32, 5.36, 6.82], [1.27, 6.76, 7.28], [1.27, 4.26, 7.75], [1.29, 1.76, 8.21], [-0.79, 3.17, 8.72], [3.31, 4.51, 9.26], [1.32, 5.95, 9.63], [1.27, 3.34, 10.09], [-0.76, 4.88, 10.5], [3.35, 3.55, 11.65], [1.32, 4.96, 11.82], [-1.35, 4.66, 12.78], [0.73, 5.98, 13.82], [2.8, 4.55, 13.97], [-1.29, 3.18, 14.72], [0.78, 1.79, 15.19], [0.79, 4.28, 15.61], [2.86, 2.91, 16.05], [2.84, 5.39, 16.52], [-1.27, 4.01, 17.1], [0.8, 2.63, 17.55], [0.8, 5.12, 17.99], [2.86, 3.75, 18.46], [-1.26, 2.35, 19.0], [0.8, 0.96, 19.45], [0.81, 3.47, 19.93], [0.82, 5.96, 20.37], [2.88, 4.58, 20.89], [-1.22, 3.16, 21.44], [0.81, 1.77, 21.79], [0.83, 4.36, 22.32], [9.5, 4.54, 2.5], [7.46, 5.95, 3.01], [7.43, 3.45, 3.41], [5.38, 4.77, 3.95], [5.39, 2.33, 4.38], [9.51, 3.72, 4.89], [7.46, 5.1, 5.36], [7.45, 2.61, 5.81], [5.39, 3.97, 6.32], [9.53, 5.38, 6.79], [7.48, 6.78, 7.26], [7.46, 4.28, 7.72], [7.46, 1.79, 8.17], [5.4, 3.15, 8.74], [9.53, 4.58, 9.22], [7.47, 6.01, 9.6], [7.53, 3.46, 10.03], [5.36, 4.95, 10.48], [5.66, 2.65, 11.26], [9.41, 3.6, 11.7], [7.42, 5.09, 11.79], [5.04, 4.88, 12.83], [6.96, 3.3, 13.25], [6.94, 6.07, 13.83], [8.99, 4.61, 14.03], [4.88, 3.16, 14.6], [6.93, 1.78, 15.2], [6.96, 4.28, 15.58], [9.04, 2.94, 16.1], [9.01, 5.39, 16.57], [4.92, 4.0, 17.03], [6.99, 2.64, 17.55], [6.98, 5.11, 18.0], [9.05, 3.75, 18.5], [4.94, 2.36, 18.99], [7.0, 0.97, 19.46], [7.0, 3.47, 19.94], [7.0, 5.95, 20.38], [9.06, 4.58, 20.9], [4.97, 3.16, 21.44], [7.0, 1.77, 21.79], [7.02, 4.36, 22.33], [7.44, 8.41, 2.5], [5.4, 9.81, 3.01], [5.36, 7.31, 3.42], [3.32, 8.64, 3.95], [3.33, 6.19, 4.38], [7.45, 7.59, 4.89], [5.4, 8.95, 5.37], [5.39, 6.46, 5.81], [3.34, 7.83, 6.32], [7.47, 9.24, 6.81], [5.4, 10.63, 7.24], [5.42, 8.1, 7.74], [5.4, 5.66, 8.18], [3.36, 6.99, 8.73], [7.49, 8.45, 9.28], [5.44, 9.79, 9.52], [5.37, 7.38, 10.23], [3.3, 8.63, 10.55], [3.37, 6.23, 11.35], [7.3, 7.59, 11.69], [7.52, 10.16, 11.34], [2.92, 8.72, 12.86], [5.01, 7.44, 12.9], [4.87, 9.82, 14.01], [6.94, 8.48, 14.13], [2.86, 7.01, 14.57], [4.86, 5.65, 15.13], [4.9, 8.07, 15.62], [6.97, 6.79, 16.14], [6.96, 9.24, 16.59], [2.85, 7.85, 17.05], [4.91, 6.47, 17.55], [4.92, 8.95, 18.03], [6.98, 7.6, 18.51], [2.87, 6.21, 18.97], [4.93, 4.82, 19.44], [4.93, 7.32, 19.95], [4.94, 9.81, 20.39], [7.0, 8.45, 20.91], [2.9, 7.02, 21.44], [4.93, 5.62, 21.79], [4.95, 8.22, 22.33], [13.63, 8.41, 2.5], [11.59, 9.81, 3.01], [11.56, 7.31, 3.42], [9.52, 8.65, 3.96], [9.52, 6.2, 4.38], [13.64, 7.59, 4.88], [11.59, 8.96, 5.39], [11.59, 6.47, 5.82], [9.54, 7.84, 6.33], [13.65, 9.23, 6.82], [11.59, 10.6, 7.31], [11.62, 8.11, 7.79], [11.6, 5.62, 8.19], [9.54, 7.01, 8.72], [13.66, 8.4, 9.32], [11.64, 9.73, 9.74], [11.57, 7.19, 10.17], [9.58, 8.63, 10.59], [9.54, 6.22, 11.35], [13.26, 6.1, 11.76], [12.63, 8.55, 11.83], [9.07, 8.69, 12.87], [11.08, 7.25, 13.14], [11.13, 9.76, 13.61], [13.15, 8.42, 14.22], [9.03, 7.03, 14.66], [11.04, 5.63, 15.2], [11.1, 8.12, 15.59], [13.16, 6.79, 16.22], [13.16, 9.26, 16.6], [9.04, 7.86, 17.06], [11.1, 6.48, 17.57], [11.11, 8.98, 17.99], [13.18, 7.62, 18.54], [9.06, 6.22, 18.99], [11.12, 4.81, 19.45], [11.12, 7.33, 19.95], [11.14, 9.82, 20.37], [13.2, 8.45, 20.91], [9.1, 7.02, 21.44], [11.12, 5.62, 21.8], [11.15, 8.22, 22.32], [0.69, 3.3, 13.29]]}, "run_times": ["search for forms and paths on the learned potential PET-MAD, 17 runs (107 to 201 atoms): 1 to 3,763 s each on 8 vCPUs (AMD EPYC, AMD EPYC 9755).", "search for forms and paths on the learned potential PET-MAD, 2 runs (199 to 201 atoms): 4,777 to 8,714 s each on 16 vCPUs (AMD EPYC 9755).", "force constants on the learned potential PET-MAD, from which DFT's optimiser starts, 20 runs (199 to 201 atoms): 75 to 412 s each on 8 vCPUs (AMD EPYC 9755).", "r²SCAN relaxations of forms, paths and saddles in the DFT code, 24 runs (199 to 201 atoms): 11 to 96 s each on one H100.", "r²SCAN single point, with a search for lower electronic states, in the DFT code, 22 runs (199 to 201 atoms): 63 to 81 s each on one H100.", "PBEsol stresses of the perfect crystal, for its lattice, in the DFT code (1 atoms): 4 s on 16 vCPUs (AMD EPYC).", "PBEsol single point, with a search for lower electronic states, in the DFT code, 9 runs (199 to 201 atoms): 31 to 37 s each on one H100.", "RPBE stresses of the perfect crystal, for its lattice, in the DFT code (1 atoms): 5 s on 16 vCPUs (AMD EPYC).", "RPBE single point, with a search for lower electronic states, in the DFT code, 8 runs (199 to 201 atoms): 32 to 34 s each on one H100.", "RPBE single point, with a search for lower electronic states, in the DFT code (200 atoms): 35 s on one H200.", "r²SCAN relaxations of forms, paths and saddles in the DFT code, 5 runs (107 to 108 atoms): 242 to 568 s each on 8 vCPUs (AMD EPYC, Intel Xeon).", "r²SCAN single point, with a search for lower electronic states, in the DFT code, 5 runs (107 to 108 atoms): 30 to 44 s each on one H200.", "PBEsol single point, with a search for lower electronic states, in the DFT code, 5 runs (107 to 108 atoms): 311 to 605 s each on 8 vCPUs (AMD EPYC, Intel Xeon).", "RPBE single point, with a search for lower electronic states, in the DFT code, 5 runs (107 to 108 atoms): 339 to 707 s each on 8 vCPUs (AMD EPYC, Intel Xeon).", "r²SCAN single point, with a search for lower electronic states, in the DFT code (108 atoms): 371 s on 16 vCPUs (AMD EPYC)."]}